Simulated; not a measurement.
{"formula": "CsPbBr3", "space_group": "P4/mbm", "property": "spin–orbit splittings at the band edges", "method": {"name": "r²SCAN with spin–orbit coupling", "program": "dft", "known_error": "In our tests on 11 semiconductors with no atom heavier than tellurium, r²SCAN's split-off energies were typically 5% under the measured ones (in Carrier and Wei, arXiv:cond-mat/0403409), while its gaps are usually too narrow, and its spin splittings have had only one test against measurement (Sakano et al., arXiv:1205.3005)."}, "notes": ["The bands, and so the gap, were made self-consistent with spin–orbit coupling, with no atom moved.", "The crystal has an inversion, which with time reversal keeps every level twofold, so no band's spins are split.", "The remaining notes are on the crystal's structure and ground state.", "Without spin–orbit coupling, the gap in r²SCAN+rVV10 of a halide of Tl or Pb is typically about 10% too narrow.", "With spin–orbit coupling a gap in r²SCAN+rVV10 is usually too narrow, so it needn't be nearer the real one than the gap without."], "caution": "The crystal's structure or ground state is in some doubt; see the notes after the results.", "values": {"r²SCAN_gap_without_the_coupling_eV": 2.12, "r²SCAN_gap_with_the_coupling_eV": 1.1, "valence_top_at": "Z", "conduction_bottom_at": "Z", "valence_spin_splitting_meV": 0, "valence_spin_splitting_coefficient_α_eV_Å": 0, "conduction_spin_splitting_meV": 0, "conduction_spin_splitting_coefficient_α_eV_Å": 0}, "structure": {"cell": {"a": 8.115, "c": 5.999}, "sites": [["Cs", "2c", 0, 0.5, 0.5], ["Pb", "2a", 0, 0, 0], ["Br", "2b", 0, 0, 0.5], ["Br", "4g", 0.1837, 0.6837, 0]], "relaxed_in": "r²SCAN+rVV10", "starting_structure": "a calculated one from the Materials Cloud three-dimensional crystals database, as copied in the data set Massive Atomic Diversity"}, "ground_state": {"method": "r²SCAN+rVV10", "program": "dft", "energy_above_hull_meV_per_atom": 19, "magnetic_order": "none"}, "notes_on_the_results": {"notes": ["Without the coupling, neither edge is a threefold level that lies clear of the other bands, so no split-off energy is given.", "The remaining notes are on the crystal's structure and ground state.", "The crystal lies 19 meV per atom above another structure of this formula, one from the Materials Project in space group Pnma."]}, "run_times": {"this_property": ["r²SCAN single point, 2 runs (10 atoms): 7 s (24 k-points) and 12 s (175 k-points) on 4 vCPUs (AMD EPYC).", "r²SCAN single point with band energies (10 atoms, 24 k-points, bands at 59 k-points): 8 s on 16 vCPUs (AMD EPYC).", "r²SCAN single point with band energies (10 atoms, 24 k-points, bands at 15 k-points): 10 s on 4 vCPUs (AMD EPYC).", "r²SCAN+SOC single point with band energies (10 atoms, 24 k-points, with a search for the band edges over many further k-points): 14 s on 16 vCPUs (AMD EPYC).", "Together these used 7.8 vCPU-minutes."]}}